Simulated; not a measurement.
{"material": "amorphous GeO₂", "defect": "Cd in place of Ge", "method": "These results are calculated by density functional theory, in the hybrid HSE06 unless a key names another functional. The film is modelled by 6 periodic cells, with no surface, which were chosen from 11 for a low energy and a wide gap. First the learned potential PET-MAD-S 1.6 quenched them from the melt at about 60 K/ps, with springs to keep hot anions from pairing. r²SCAN then aged each by keeping whichever of over 100 local disturbances lowered it, and r²SCAN+rVV10 relaxed it to zero stress. Plain r²SCAN then relaxed its atoms once more. Each site is a random Ge atom of a cell. The film only relaxes about the defect, and isn't melted or annealed with it, so an impurity that was there during growth may be bonded otherwise. Our plane-wave PAW DFT code relaxed each charge at fixed volume and spin, first in r²SCAN (500 eV) from distorted starts and from the neighbouring charges' structures, and then in HSE06 (450 eV) from the best of those, at the k-point (¼, ¼, ¼), with Γ too for the band edges. Spin–orbit coupling and zero-point motion are left out. Charged cells have Kumagai and Oba's correction, and vertical levels that of Gake et al., both in our own code, with the film's dielectric constants from perturbation theory in r²SCAN, at Γ in one to three of its cells.", "known_error": "In our tests, mostly on vacancies, H and main-group guests in oxides and nitrides, a site's thermodynamic level in HSE06 moved by 0.05 eV in VASP at the same structures (root mean square), by 0.2 in a cell four times as large, and by 0.2 with 60% more starts, which moved a mean of six sites by 0.1. Most hardly moved, and a few by 1 eV or more. Those starts moved HSE06's vertical levels by 0.4 eV, and formation energies in both HSE06 and r²SCAN by 0.2, apart from two sites in Si₃N₄. Where we compared them, HSE06's gaps of such cells lay from about 1.5 eV under measured ones (SiO₂ and AlN) to about 1 over (Nb₂O₅), so whether a level near an edge is in a real film's gap isn't settled.", "check_against_measurements": "In HSE06, eleven vertical levels in amorphous oxides were 0.9 eV from measured absorption, photoemission and detrapping energies (root mean square), which misses our bar of 0.6, though an absorption also has the attraction that these leave out. The error in a change was 1.2 eV, against 2.1 for predicting none. HSE06's thermodynamic levels in two silicate glasses failed against redox potentials in melts: under 80% of pairs were in order, and changes were worse than predicting none. A melt compensates each charge and these cells don't, and the errors follow the defect's charge, by about 1 eV for each unit.", "definitions": "A level is the Fermi level at which two relaxed charges are equal in energy, whatever barrier lies between them. A vertical level keeps the atoms of its first charge, and has no attraction between electron and hole. Each method's edges are its own highest filled and lowest empty levels of the same cell with nothing added. They can be tail states, and they and the film's own traps can lie on the miscoordinated atoms that a fast quench leaves. U is the level at which a charge gains an electron less that at which it loses one. It is given only at sites where every carrier is on or beside the defect, and the spin on the Cd changes in both steps with no bond between anions made or broken, so its mean needn't be the difference of the mean levels. A carrier counts as spread if under about half of it lies in a sphere of 15 atoms' volume. So small a cell can't hold a shallow, hydrogen-like state. A state with no unpaired electron is spin-restricted. Each method has its own state of each charge, which is the lowest that it found, except that one with a spread carrier has to be 0.7 eV lower to count, and one with a carrier trapped elsewhere 0.5 eV. Charges that weren't tried can be lower, as the film itself can trap further carriers. A bond is any contact within 0.45 Å of the covalent radii's sum that no third atom bridges at over 80°. Formation energies have the Fermi level at the method's own valence edge, and exchange atoms with hcp Cd and Ge. They leave out what the glass itself gained, where undoing the defect shows a gain. If the Cd held all the change, its formal valence would be the charge plus 4. An atom's spin or share is that in its Voronoi cell.", "charges_tried": ["0", "−1", "−2"], "site": "1 of 6", "place_angstrom": [0.64, 10.19, 10.14], "bonds_of_the_Ge_that_was_there_in_r2scan": "O at 1.73, O at 1.75, O at 1.75, O at 1.75 Å", "the_host_cells_atoms_by_number_of_bonds_in_r2scan": {"Ge": {"4": 36}, "O": {"2": 72}}, "structure_before_relaxing_made_from_the_r2scan_host": {"lattice_angstrom": [[11.444, -0.068, -0.373], [-0.068, 12.42, 0.459], [-0.373, 0.459, 12.699]], "positions_angstrom": {"Ge1": [3.76, 1.46, 8.54], "Ge2": [9.76, 11.11, 5.65], "Ge3": [7.08, 12.01, 9.67], "Ge4": [5.91, 4.74, 8.58], "Ge5": [6.96, 0.12, 1.42], "Ge6": [3.32, 8.8, 7.38], "Ge7": [0.88, 7.41, 3.14], "Ge8": [10.49, 8.45, 7.55], "Ge9": [5.76, 1.45, 11.22], "Ge10": [6.03, 5.96, 5.7], "Ge11": [4.54, 4.21, 11.34], "Ge12": [0.27, 11.69, 3.42], "Ge13": [8.16, 3.76, 5.12], "Ge14": [1.44, 3.83, 12.11], "Ge15": [4.86, 7.42, 12.42], "Ge16": [2.68, 9.98, 2.54], "Ge17": [5.54, 9.24, 9.69], "Ge18": [11.09, 4.19, 6.23], "Ge19": [-0.17, 1.21, 6.78], "Ge20": [9.24, 10.26, 10.93], "Ge21": [9.39, 7.96, 2.38], "Ge22": [6.57, 2.08, 7.36], "Ge23": [7.41, 10.18, 3.67], "Ge24": [11.04, 1.77, 0.88], "Ge25": [1.26, 6.89, 6.11], "Ge26": [7.54, 7.35, 8.1], "Ge27": [8.21, 2.91, 2.11], "Ge28": [0.89, 6.27, 0.23], "Ge29": [9.81, 11.58, 0.73], "Ge30": [2.2, 9.34, 12.5], "Ge31": [4.9, 8.51, 4.62], "Ge32": [7.41, 5.89, 1.35], "Ge33": [0.74, 2.91, 9.08], "Ge34": [9.13, 7.42, 12.09], "Ge35": [1.94, 11.64, 7.79], "O36": [2.0, 11.35, 3.38], "O37": [0.73, 11.54, 9.04], "O38": [10.75, 7.72, 3.42], "O39": [8.85, 8.56, 10.79], "O40": [8.56, 11.0, 12.35], "O41": [9.99, 7.98, 0.74], "O42": [-0.13, 2.69, 5.87], "O43": [2.2, 10.05, 10.9], "O44": [10.34, 1.03, 12.32], "O45": [4.0, 8.82, 8.98], "O46": [7.2, 0.84, 10.44], "O47": [-0.19, 7.68, 6.62], "O48": [9.27, 7.39, 8.2], "O49": [3.12, 3.36, 11.92], "O50": [4.82, 2.18, 7.36], "O51": [8.93, 3.19, 3.67], "O52": [0.53, 3.16, 10.78], "O53": [8.59, 9.48, 2.59], "O54": [8.43, 6.52, 2.62], "O55": [9.79, 12.65, 6.44], "O56": [5.65, 8.4, 11.22], "O57": [6.99, 0.42, 7.7], "O58": [0.75, 5.27, 5.72], "O59": [0.22, 4.37, 8.26], "O60": [11.0, 10.74, 1.7], "O61": [6.97, 1.68, 2.2], "O62": [11.59, 8.7, 8.89], "O63": [5.23, 5.09, 7.0], "O64": [6.9, 4.88, 4.66], "O65": [10.4, 6.26, 11.86], "O66": [4.81, 5.71, 12.12], "O67": [1.22, 12.79, 6.71], "O68": [9.61, 2.77, 1.06], "O69": [6.83, 8.86, 8.59], "O70": [6.88, 6.09, 9.13], "O71": [2.57, 7.23, 7.22], "O72": [4.83, 6.77, 4.71], "O73": [4.55, 9.16, 6.2], "O74": [8.69, -0.15, 1.33], "O75": [0.0, 0.98, 2.76], "O76": [1.9, 7.39, 4.55], "O77": [6.58, 8.83, 4.34], "O78": [4.05, 9.3, 3.34], "O79": [2.1, 10.03, 7.13], "O80": [0.99, 2.8, 0.84], "O81": [7.37, 2.39, 5.86], "O82": [7.71, 6.5, 12.42], "O83": [2.35, 2.47, 8.58], "O84": [0.73, 8.37, 12.38], "O85": [6.99, 3.35, 8.51], "O86": [9.37, 4.56, 6.12], "O87": [4.39, 1.25, 10.16], "O88": [9.79, 9.9, 6.9], "O89": [6.29, 11.24, 2.87], "O90": [8.56, 11.1, 9.56], "O91": [7.15, 7.08, 6.42], "O92": [11.1, 10.93, 4.53], "O93": [5.89, 3.14, 11.66], "O94": [1.48, 8.75, 2.23], "O95": [4.52, 4.48, 9.6], "O96": [3.01, 10.24, 0.84], "O97": [10.94, 10.61, 10.99], "O98": [3.29, 8.02, 12.79], "O99": [8.21, 11.12, 4.89], "O100": [0.92, 6.08, 1.99], "O101": [5.96, 0.07, 0.0], "O102": [3.44, 12.25, 8.41], "O103": [5.73, 10.94, 10.03], "O104": [7.15, 4.21, 1.62], "O105": [1.58, 5.57, 12.19], "O106": [-0.32, 1.65, 8.48], "O107": [6.05, 6.98, 1.27], "Cd108": [0.64, 10.19, 10.14]}}, "gap_in_hse06_ev": 5.41, "gap_in_r2scan_ev": 4.13, "levels": [{"charges": "0/−1", "above_valence_edge_in_hse06_ev": 3.48, "below_conduction_edge_in_hse06_ev": 1.93, "above_valence_edge_in_r2scan_ev": 2.48, "notes_on_hse06": ["Here the spin changes on the atoms beside the Cd, and hardly on the Cd itself."]}, {"charges": "−1/−2", "above_valence_edge_in_hse06_ev": 2.78, "below_conduction_edge_in_hse06_ev": 2.63, "above_valence_edge_in_r2scan_ev": 1.93, "notes_on_hse06": ["Here the spin changes on the atoms beside the Cd, and hardly on the Cd itself."]}, {"charges": "0/−2", "above_valence_edge_in_hse06_ev": 3.13, "below_conduction_edge_in_hse06_ev": 2.28, "above_valence_edge_in_r2scan_ev": 2.2}], "vertical_levels": [{"from_charge": "−1", "to_charge": "0", "above_valence_edge_in_hse06_ev": 0.62, "below_conduction_edge_in_hse06_ev": 4.79}, {"from_charge": "−1", "to_charge": "−2", "above_valence_edge_in_hse06_ev": 5.26, "below_conduction_edge_in_hse06_ev": 0.14}, {"from_charge": "−2", "to_charge": "−1", "above_valence_edge_in_hse06_ev": 1.53, "below_conduction_edge_in_hse06_ev": 3.88}], "states_in_hse06": [{"charge": "0", "unpaired_electrons": 0, "carriers": "on or beside the defect", "lowest_of_the_charges_tried_at_fermi_levels": "below 3.13 eV", "formation_energy_in_r2scan_ev": 4.39, "bonds_of_the_added_Cd": "O at 2.23, O at 2.24, O at 2.32, O at 2.35, O at 2.39 Å", "new_bonds_between_anions": ["O37–O62 at 1.45 Å"], "other_minima": [{"uncorrected_energy_over_this_in_hse06_ev": 0.24, "unpaired_electrons": 0}], "unpaired_electrons_tried_in_either_method": [0, 2], "starts": {"HSE06": 2, "r²SCAN": 25}, "largest_force_ev_per_angstrom": 0.016, "relaxed_positions_of_atoms_that_moved_over_0.15_angstrom": {"Ge1": [3.58, 1.46, 8.58], "Ge3": [6.96, 11.87, 9.63], "Ge4": [5.89, 4.75, 8.43], "Ge5": [7.31, -0.37, 0.87], "Ge6": [3.12, 8.69, 7.3], "Ge7": [0.85, 7.54, 3.26], "Ge8": [10.24, 8.77, 7.69], "Ge10": [6.19, 6.0, 5.59], "Ge13": [8.02, 3.49, 5.07], "Ge15": [5.04, 7.21, 12.63], "Ge16": [2.69, 10.04, 2.75], "Ge17": [4.95, 9.27, 9.98], "Ge18": [10.91, 4.13, 6.26], "Ge20": [9.45, 9.97, 10.48], "Ge21": [9.22, 7.55, 2.65], "Ge22": [6.35, 1.9, 7.27], "Ge24": [11.3, 1.77, 0.9], "Ge25": [0.78, 6.98, 6.26], "Ge26": [7.22, 7.53, 8.16], "Ge27": [8.49, 2.55, 2.04], "Ge28": [1.1, 6.56, 0.23], "Ge29": [10.24, 11.39, 0.33], "Ge30": [2.95, 9.36, 12.77], "Ge31": [4.98, 8.55, 4.79], "Ge32": [7.74, 5.37, 1.27], "Ge34": [9.09, 7.53, 12.25], "Ge35": [2.09, 11.58, 7.42], "O36": [2.03, 11.51, 3.36], "O37": [0.75, 10.82, 8.35], "O38": [10.69, 7.62, 3.56], "O39": [8.44, 8.73, 11.17], "O40": [10.38, 10.83, 11.71], "O41": [9.63, 8.02, 1.02], "O43": [3.43, 9.9, 11.21], "O44": [10.61, 1.03, 12.35], "O45": [3.43, 8.99, 9.0], "O46": [7.13, 0.81, 10.28], "O47": [-0.69, 7.47, 7.05], "O48": [8.84, 8.04, 8.49], "O49": [3.1, 3.41, 11.73], "O50": [4.59, 1.9, 7.24], "O51": [8.86, 2.81, 3.71], "O53": [8.06, 8.54, 3.41], "O54": [8.79, 5.86, 2.59], "O56": [5.45, 8.07, 11.19], "O57": [6.82, 0.26, 7.64], "O58": [0.38, 5.37, 5.75], "O59": [0.0, 4.28, 8.3], "O60": [10.79, 10.82, 1.88], "O61": [7.94, 0.93, 1.83], "O62": [12.01, 9.45, 7.36], "O63": [5.27, 5.13, 6.82], "O65": [10.65, 6.97, 11.74], "O66": [4.74, 5.54, 12.31], "O67": [1.37, 12.89, 6.56], "O68": [9.94, 2.83, 1.1], "O69": [6.07, 8.73, 8.67], "O70": [6.96, 6.0, 8.99], "O71": [2.06, 7.3, 7.41], "O72": [5.4, 6.92, 4.32], "O73": [4.48, 8.16, 6.4], "O74": [8.57, -1.06, -0.14], "O76": [1.66, 7.49, 4.8], "O77": [6.19, 9.78, 4.96], "O78": [3.84, 9.2, 3.69], "O79": [2.85, 10.29, 6.56], "O80": [1.24, 2.8, 0.85], "O81": [7.05, 2.2, 5.73], "O82": [8.16, 6.08, 12.42], "O83": [2.38, 2.71, 8.66], "O84": [1.39, 8.56, 12.34], "O85": [6.74, 3.21, 8.38], "O86": [9.17, 4.17, 6.21], "O88": [9.39, 9.92, 6.65], "O89": [6.64, 10.8, 2.37], "O92": [11.28, 10.98, 4.63], "O93": [5.9, 3.13, 11.48], "O94": [1.35, 8.97, 2.44], "O95": [4.53, 4.66, 9.54], "O96": [3.28, 10.28, 1.12], "O97": [10.72, 9.31, 9.46], "O98": [3.74, 7.99, 13.49], "O99": [8.52, 11.29, 4.37], "O100": [1.01, 6.35, 1.98], "O102": [2.98, 12.24, 8.75], "O103": [5.62, 10.9, 10.16], "O104": [7.3, 3.72, 1.5], "O106": [-0.06, 1.46, 8.48], "O107": [6.57, 6.66, 1.23], "Cd108": [1.47, 9.56, 10.16]}}, {"charge": "−1", "unpaired_electrons": 1, "carriers": "on or beside the defect", "formation_energy_in_r2scan_ev": 6.87, "correction_included_in_hse06_ev": 0.12, "bonds_of_the_added_Cd": "O at 2.08, O at 2.15, O at 2.22, O at 2.44 Å", "atoms_with_most_spin": [{"atom": "O62", "spin": 0.78, "from_the_added_atom_angstrom": 2.4, "bonds": "Ge at 1.77, Cd at 2.44 Å"}, {"atom": "O37", "spin": 0.2, "from_the_added_atom_angstrom": 2.2, "bonds": "Ge at 1.73, Cd at 2.22 Å"}], "other_minima": [{"uncorrected_energy_over_this_in_hse06_ev": 0.05, "unpaired_electrons": 1, "carriers": "some trapped elsewhere in the film"}], "unpaired_electrons_tried_in_either_method": [1], "starts": {"HSE06": 4, "r²SCAN": 14}, "largest_force_ev_per_angstrom": 0.045, "relaxed_positions_of_atoms_that_moved_over_0.15_angstrom": {"Ge1": [3.52, 1.36, 8.62], "Ge2": [9.67, 11.43, 5.56], "Ge3": [7.05, 11.9, 9.55], "Ge4": [5.87, 4.71, 8.37], "Ge5": [7.17, 0.03, 1.19], "Ge6": [3.26, 8.63, 7.6], "Ge7": [0.94, 7.26, 3.38], "Ge8": [10.28, 8.99, 7.49], "Ge10": [6.08, 5.95, 5.53], "Ge13": [7.95, 3.45, 5.08], "Ge16": [2.55, 9.94, 2.84], "Ge18": [10.76, 4.17, 6.53], "Ge19": [0.03, 1.28, 6.76], "Ge20": [9.1, 10.27, 11.11], "Ge21": [9.34, 7.79, 2.7], "Ge22": [6.31, 1.81, 7.19], "Ge23": [7.46, 10.31, 3.82], "Ge25": [0.89, 7.12, 6.38], "Ge26": [7.58, 7.31, 7.93], "Ge28": [1.08, 6.36, 0.39], "Ge29": [9.99, 11.58, 0.38], "Ge31": [4.92, 8.56, 4.85], "Ge34": [9.2, 7.48, 12.38], "Ge35": [1.79, 11.5, 7.61], "O36": [1.92, 11.5, 3.3], "O37": [0.24, 11.06, 8.25], "O38": [10.72, 7.11, 3.5], "O39": [9.07, 8.53, 10.99], "O40": [8.26, 11.0, 12.46], "O41": [9.78, 8.1, 1.04], "O42": [0.13, 2.9, 6.13], "O43": [2.37, 10.44, 11.2], "O44": [10.58, 1.14, 12.24], "O45": [3.92, 8.68, 9.2], "O46": [7.13, 0.8, 10.24], "O47": [-0.1, 8.53, 6.58], "O48": [9.29, 7.6, 7.98], "O50": [4.57, 1.59, 7.25], "O51": [8.85, 3.0, 3.68], "O52": [0.64, 3.07, 10.9], "O53": [8.77, 9.22, 3.45], "O54": [8.2, 6.48, 2.77], "O55": [9.89, 12.96, 6.37], "O56": [5.82, 8.43, 11.26], "O57": [7.06, 0.28, 7.56], "O58": [-0.14, 5.74, 6.29], "O59": [-0.14, 4.23, 8.57], "O61": [7.03, 1.53, 2.08], "O62": [11.03, 9.25, 9.07], "O63": [5.18, 5.16, 6.82], "O64": [6.86, 4.72, 4.6], "O65": [10.5, 6.34, 12.3], "O66": [5.0, 5.73, 11.97], "O67": [1.4, 12.89, 6.6], "O69": [6.74, 8.69, 8.55], "O70": [7.07, 5.89, 8.85], "O71": [2.11, 7.31, 7.62], "O72": [5.19, 6.9, 4.36], "O73": [4.57, 8.28, 6.53], "O74": [8.86, 0.11, 0.9], "O76": [1.8, 7.03, 4.88], "O77": [6.35, 9.52, 4.88], "O78": [3.73, 9.45, 4.01], "O79": [2.69, 10.17, 6.97], "O81": [6.91, 2.16, 5.61], "O82": [7.8, 6.5, 12.57], "O83": [2.42, 2.73, 8.65], "O84": [0.8, 8.51, 12.69], "O85": [6.67, 3.15, 8.27], "O86": [9.04, 4.0, 6.35], "O88": [9.27, 10.15, 6.67], "O89": [6.59, 11.0, 2.48], "O90": [8.48, 10.92, 9.6], "O91": [7.26, 7.01, 6.25], "O92": [11.08, 11.15, 4.55], "O93": [5.93, 3.12, 11.46], "O94": [1.17, 8.89, 2.9], "O95": [4.54, 4.59, 9.49], "O96": [3.21, 9.86, 1.25], "O97": [10.55, 11.16, 11.55], "O98": [3.29, 7.95, 12.49], "O99": [8.23, 11.65, 4.61], "O100": [1.38, 6.15, 2.11], "O102": [2.64, 12.24, 8.96], "O103": [5.64, 10.89, 9.81], "O106": [0.01, 1.42, 8.54], "Cd108": [0.63, 11.28, 10.42]}}, {"charge": "−2", "unpaired_electrons": 0, "lowest_of_the_charges_tried_at_fermi_levels": "above 3.13 eV", "formation_energy_in_r2scan_ev": 8.79, "correction_included_in_hse06_ev": 0.73, "bonds_of_the_added_Cd": "O at 2.11, O at 2.17, O at 2.25, O at 2.33 Å", "unpaired_electrons_tried_in_either_method": [0], "starts": {"HSE06": 3, "r²SCAN": 11}, "largest_force_ev_per_angstrom": 0.041, "relaxed_positions_of_atoms_that_moved_over_0.15_angstrom": {"Ge1": [3.57, 1.46, 8.6], "Ge2": [9.7, 11.39, 5.58], "Ge4": [5.86, 4.71, 8.41], "Ge5": [7.24, -0.05, 1.12], "Ge6": [3.31, 8.66, 7.62], "Ge7": [0.9, 7.29, 3.51], "Ge8": [10.18, 9.04, 7.74], "Ge12": [0.14, 11.72, 3.32], "Ge13": [8.0, 3.47, 5.09], "Ge14": [1.48, 3.89, 12.25], "Ge16": [2.5, 9.93, 2.79], "Ge18": [10.81, 4.1, 6.59], "Ge19": [0.12, 1.06, 6.88], "Ge20": [9.46, 10.17, 10.73], "Ge21": [9.29, 7.74, 2.75], "Ge22": [6.36, 1.87, 7.23], "Ge23": [7.45, 10.3, 3.85], "Ge25": [0.9, 7.13, 6.57], "Ge27": [8.22, 2.77, 2.04], "Ge28": [1.02, 6.36, 0.52], "Ge29": [10.08, 11.47, 0.18], "Ge31": [4.9, 8.56, 4.83], "Ge32": [7.33, 5.78, 1.42], "Ge33": [0.74, 2.86, 9.26], "Ge34": [9.15, 7.52, 12.41], "Ge35": [2.0, 11.65, 7.41], "O36": [1.9, 11.47, 3.32], "O37": [0.36, 11.51, 7.98], "O38": [10.67, 7.11, 3.6], "O39": [9.03, 8.46, 10.99], "O40": [8.47, 10.92, 12.09], "O41": [9.69, 8.12, 1.11], "O42": [0.15, 2.77, 6.32], "O43": [2.34, 10.34, 11.08], "O44": [10.62, 1.09, 12.17], "O45": [3.96, 8.79, 9.21], "O46": [7.19, 0.89, 10.28], "O47": [-0.03, 8.53, 7.0], "O48": [9.24, 7.59, 8.08], "O50": [4.6, 1.84, 7.25], "O51": [8.86, 3.02, 3.66], "O52": [0.62, 3.11, 10.96], "O53": [8.7, 9.13, 3.56], "O54": [8.19, 6.4, 2.8], "O55": [9.94, 12.95, 6.32], "O56": [5.77, 8.43, 11.33], "O57": [6.93, 0.29, 7.64], "O58": [0.01, 5.67, 6.39], "O59": [-0.2, 4.19, 8.66], "O61": [7.12, 1.43, 2.07], "O62": [10.67, 9.6, 9.31], "O63": [5.16, 5.18, 6.86], "O64": [6.85, 4.71, 4.66], "O65": [10.44, 6.35, 12.48], "O66": [4.94, 5.75, 11.93], "O67": [1.62, 13.09, 6.49], "O69": [6.73, 8.75, 8.61], "O70": [6.98, 5.94, 8.94], "O71": [2.22, 7.3, 7.72], "O72": [5.22, 6.89, 4.37], "O73": [4.57, 8.28, 6.51], "O74": [8.9, -0.04, 0.73], "O76": [1.75, 7.18, 5.03], "O77": [6.28, 9.6, 4.9], "O78": [3.75, 9.35, 3.85], "O79": [2.72, 10.16, 6.9], "O81": [7.01, 2.15, 5.65], "O82": [7.76, 6.5, 12.59], "O83": [2.41, 2.75, 8.72], "O84": [0.74, 8.48, 12.71], "O85": [6.77, 3.22, 8.28], "O86": [9.09, 4.07, 6.32], "O88": [9.29, 10.1, 6.68], "O89": [6.64, 10.94, 2.45], "O91": [7.25, 7.02, 6.32], "O94": [1.12, 8.89, 2.92], "O96": [3.06, 9.95, 1.17], "O97": [10.78, 11.13, 11.47], "O98": [3.25, 7.97, 12.59], "O99": [8.25, 11.62, 4.63], "O100": [1.36, 6.17, 2.25], "O102": [2.87, 12.26, 8.83], "O106": [0.07, 1.35, 8.69], "O107": [5.93, 6.82, 1.3], "Cd108": [0.74, 11.38, 10.19]}}]}